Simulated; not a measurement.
{"formula": "Bi2NiMnO6", "space_group": "R3", "property": "magnetic ground state among collinear orders", "method": {"name": "r²SCAN+U (U = 2.4 eV on Ni and 1.7 eV on Mn)", "program": "dft", "known_error": "On oxides and halides with a U in our tests, it told rightly whether a magnet has a net moment or is an antiferromagnet in 158 of 184, missed measured ordered moments by 0.3 μB on average, and gave an order to 10 of 11 that really have none. Its competing phases and elements may have used any of our builds. Put on one zero, their energies agreed within 0.13 meV per atom in nine of ten, but about one magnetic run in fifty ended in another state."}, "notes": ["The moments are spins alone, and a site's is that within a sphere whose radius is about 0.4 of its atom's shortest bond.", "The values with spin–orbit coupling rest on a further run, with no atom moved and the spins started along c. All the others leave it out.", "In our tests on oxides, the gap in r²SCAN with a U missed measured ones by 0.5 eV on average, and was about as often too wide as too narrow."], "caution": "Some of these results are doubtful; see the notes after them.", "values": {"magnetic_order": "ferromagnetic", "kind_of_order_is_decided_in_this_method": true, "net_moment_μB_per_formula_unit": 5.0, "magnetisation_T": 0.49, "site_moments_μB": {"Ni": 1.65, "Mn": 2.75}, "with_spin_orbit": {"sizes_of_spin_moments_μB": {"Ni": 1.65, "Mn": 2.74}, "net_spin_moment_μB_per_formula_unit": 4.99}, "without_it_on_the_same_k_points": {"sizes_of_spin_moments_μB": {"Ni": 1.65, "Mn": 2.75}, "net_spin_moment_μB_per_formula_unit": 5.0}, "list_of_orders": [{"order": "parallel spins", "energy_meV_per_magnetic_atom": 0}, {"order": "spins opposed in 1/6 of the Mn–Ni pairs at 3.86 Å and 1/6 at 3.94 Å", "energy_meV_per_magnetic_atom": 8.8}, {"order": "spins opposed in 1/3 of the Mn–Ni pairs at 3.86 Å and 1/3 at 3.94 Å", "energy_meV_per_magnetic_atom": 21}, {"order": "spins opposed in 2/3 of the Mn–Ni pairs at 3.86 Å and 1/3 at 3.94 Å", "energy_meV_per_magnetic_atom": 26}, {"order": "Mn opposed to Ni (spins opposed in all of the Mn–Ni pairs at 3.86 Å and all at 3.94 Å)", "energy_meV_per_magnetic_atom": 61}]}, "measured": ["Measured on Bi2NiMnO6 (C2): saturation moment per atom 0.4 μB (bulk).", "Measured on Bi2NiMnO6 (monoclinic rock-salt ordered double perovskite, C2): saturation moment per atom 0.41 μB (ceramic, 5 K, SQUID magnetometry).", "Measured on Bi2NiMnO6 (monoclinic double perovskite, C2): saturation moment per atom 0.41 μB (ceramic, 5 K, magnetic hysteresis loop)."], "structure": {"cell": {"a": 5.507, "c": 13.533}, "sites": [["Bi", "3a", 0, 0, 0], ["Bi", "3a", 0, 0, 0.4987], ["Ni", "3a", 0, 0, 0.2246], ["Mn", "3a", 0, 0, 0.7196], ["O", "9b", 0.1052, 0.336, 0.7921], ["O", "9b", 0.1132, 0.7511, 0.2964]], "relaxed_in": "r²SCAN+U (U = 2.4 eV on Ni and 1.7 eV on Mn)", "starting_structure": "a calculated one from the Open Quantum Materials Database"}, "ground_state": {"method": "r²SCAN+U", "program": "dft", "energy_above_hull_meV_per_atom": 17}, "notes_on_the_results": {"notes": ["By their coarse meshes of k-points, the list's energies can be several meV off.", "The pairs that O bridges at over 140° are Mn–O–Ni at 3.86 Å (156°) and 3.94 Å (158°).", "This is the lowest state found from ten collinear starts. The list's distances and energies, per Ni or Mn atom, are from rougher runs with fewer k-points, on the structure relaxed from parallel spins. With the two compared states relaxed and with the full k-points, the best other state of short period (spins opposed in 1/3 of the pairs at 3.86 Å and 1/3 at 3.94 Å) lies 17.9 meV per Ni or Mn atom higher. An order that turns over less often, as with two layers up and two down, or unevenly, as with one spin in four, lies closer to parallel spins, at +7.7 meV per Ni or Mn atom with the full k-points, but isn't counted as the best other state. The gap depends on the magnetic order: on the k-points of the final runs in r²SCAN+U, an order with opposed spins at +17.9 meV per Ni or Mn atom has a gap about 0.3 eV wider than the given order's. The list leaves out further states, from +26 up."]}}